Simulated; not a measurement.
{"formula": "Ba2(C3O3N3)(OCN)", "space_group": "P-1", "property": "infrared spectrum", "method": {"name": "r²SCAN, from the harmonic vibrations at Γ and the Born charges", "program": "dft", "known_error": "In our tests of r²SCAN on 200 measured infrared and Raman lines of 41 crystals, half of the frequencies were within 1.6% and nine in ten within 7%, soft ones worst, but no intensity was compared with a measurement."}, "notes": ["By symmetry, the optical modes are 42Ag, seen in Raman spectra alone; and 39Au, seen in infrared spectra alone.", "Only a few kinds of bond are examined in naming a mode's motion, so it may also stretch others.", "The lines are at their harmonic, transverse frequencies. Stability away from Γ wasn't calculated. Intensities are areas, averaged over directions and for a mole of the formula as it's written. A relative one has the largest as 100, and is null where symmetry forbids the line. Only the main shares of the kinetic energy are given.", "The remaining notes are on the crystal's structure and ground state.", "A real form can lie above another if it is made at high pressure or temperature. DFT can also misrank two forms, as r²SCAN puts rutile above anatase, and hcp Co above bcc.", "The gap in r²SCAN is typically 20 to 30% too narrow, by our tests."], "caution": "Some of these results are doubtful; see the notes after them.", "values": {"infrared_active_lines": 39, "strongest_line_cm-1": 1429, "its_intensity_km_per_mol": 2328, "total_intensity_km_per_mol": 9804, "highest_polar_longitudinal_frequency_cm-1": 2267, "lines": [{"frequency_cm-1": 51, "symmetry": "Ag", "relative_intensity": null, "raman_active": true, "kinetic_energy": "Ba 63%, O 18%"}, {"frequency_cm-1": 59, "symmetry": "Ag", "relative_intensity": null, "raman_active": true, "kinetic_energy": "Ba 79%"}, {"frequency_cm-1": 63, "symmetry": "Au", "relative_intensity": 0, "raman_active": false, "kinetic_energy": "Ba 65%"}, {"frequency_cm-1": 70, "symmetry": "Ag", "relative_intensity": null, "raman_active": true, "kinetic_energy": "Ba 81%"}, {"frequency_cm-1": 79, "symmetry": "Au", "relative_intensity": 0, "raman_active": false, "kinetic_energy": "Ba 79%"}, {"frequency_cm-1": 83, "symmetry": "Ag", "relative_intensity": null, "raman_active": true, "kinetic_energy": "Ba 75%"}, {"frequency_cm-1": 90, "symmetry": "Ag", "relative_intensity": null, "raman_active": true, "kinetic_energy": "Ba 76%"}, {"frequency_cm-1": 94, "symmetry": "Au", "relative_intensity": 4, "raman_active": false, "kinetic_energy": "Ba 62%"}, {"frequency_cm-1": 108, "symmetry": "Ag", "relative_intensity": null, "raman_active": true, "kinetic_energy": "Ba 60%, O 19%"}, {"frequency_cm-1": 109, "symmetry": "Au", "relative_intensity": 2, "raman_active": false, "kinetic_energy": "Ba 56%, O 25%"}, {"frequency_cm-1": 118, "symmetry": "Ag", "relative_intensity": null, "raman_active": true, "kinetic_energy": "Ba 63%, O 20%"}, {"frequency_cm-1": 123, "symmetry": "Au", "relative_intensity": 3, "raman_active": false, "kinetic_energy": "Ba 35%, O 29%, N 19%"}, {"frequency_cm-1": 128, "symmetry": "Ag", "relative_intensity": null, "raman_active": true, "kinetic_energy": "O 47%, N 28%, C 17%"}, {"frequency_cm-1": 131, "symmetry": "Ag", "relative_intensity": null, "raman_active": true, "kinetic_energy": "O 41%, N 22%, C 19%"}, {"frequency_cm-1": 134, "symmetry": "Au", "relative_intensity": 10, "raman_active": false, "kinetic_energy": "Ba 37%, O 26%, N 21%"}, {"frequency_cm-1": 148, "symmetry": "Ag", "relative_intensity": null, "raman_active": true, "kinetic_energy": "O 32%, Ba 27%, N 22%", "motion": "shifts C₃O₃N₃ groups"}, {"frequency_cm-1": 150, "symmetry": "Au", "relative_intensity": 12, "raman_active": false, "kinetic_energy": "Ba 32%, O 28%, N 23%"}, {"frequency_cm-1": 151, "symmetry": "Ag", "relative_intensity": null, "raman_active": true, "kinetic_energy": "O 52%, N 25%"}, {"frequency_cm-1": 160, "symmetry": "Au", "relative_intensity": 0, "raman_active": false, "kinetic_energy": "N 43%, O 35%"}, {"frequency_cm-1": 162, "symmetry": "Ag", "relative_intensity": null, "raman_active": true, "kinetic_energy": "N 59%, C 22%", "motion": "shifts OCN groups"}, {"frequency_cm-1": 169, "symmetry": "Au", "relative_intensity": 4, "raman_active": false, "kinetic_energy": "O 51%, N 18%, C 16%"}, {"frequency_cm-1": 172, "symmetry": "Ag", "relative_intensity": null, "raman_active": true, "kinetic_energy": "O 43%, N 33%, C 17%", "motion": "shifts OCN groups"}, {"frequency_cm-1": 174, "symmetry": "Au", "relative_intensity": 0, "raman_active": false, "kinetic_energy": "O 63%, C 17%"}, {"frequency_cm-1": 174, "symmetry": "Ag", "relative_intensity": null, "raman_active": true, "kinetic_energy": "O 70%"}, {"frequency_cm-1": 182, "symmetry": "Au", "relative_intensity": 0, "raman_active": false, "kinetic_energy": "O 63%, N 19%, C 17%", "motion": "turns C₃O₃N₃ groups"}, {"frequency_cm-1": 187, "symmetry": "Ag", "relative_intensity": null, "raman_active": true, "kinetic_energy": "N 42%, O 33%, C 19%"}, {"frequency_cm-1": 187, "symmetry": "Au", "relative_intensity": 3, "raman_active": false, "kinetic_energy": "N 57%, O 24%"}, {"frequency_cm-1": 192, "symmetry": "Au", "relative_intensity": 0, "raman_active": false, "kinetic_energy": "O 57%, N 23%", "motion": "turns C₃O₃N₃ groups"}, {"frequency_cm-1": 204, "symmetry": "Ag", "relative_intensity": null, "raman_active": true, "kinetic_energy": "O 42%, N 34%, C 18%"}, {"frequency_cm-1": 207, "symmetry": "Ag", "relative_intensity": null, "raman_active": true, "kinetic_energy": "O 39%, N 37%, C 18%"}, {"frequency_cm-1": 220, "symmetry": "Au", "relative_intensity": 0, "raman_active": false, "kinetic_energy": "N 49%, O 38%"}, {"frequency_cm-1": 236, "symmetry": "Ag", "relative_intensity": null, "raman_active": true, "kinetic_energy": "N 74%, O 23%", "motion": "bends C₃O₃N₃ groups"}, {"frequency_cm-1": 249, "symmetry": "Au", "relative_intensity": 0, "raman_active": false, "kinetic_energy": "N 74%, O 24%", "motion": "bends C₃O₃N₃ groups"}, {"frequency_cm-1": 264, "symmetry": "Au", "relative_intensity": 0, "raman_active": false, "kinetic_energy": "N 82%", "motion": "bends C₃O₃N₃ groups"}, {"frequency_cm-1": 265, "symmetry": "Ag", "relative_intensity": null, "raman_active": true, "kinetic_energy": "N 58%, O 39%", "motion": "bends C₃O₃N₃ groups"}, {"frequency_cm-1": 279, "symmetry": "Au", "relative_intensity": 4, "raman_active": false, "kinetic_energy": "O 73%, N 23%", "motion": "bends C₃O₃N₃ groups"}, {"frequency_cm-1": 303, "symmetry": "Ag", "relative_intensity": null, "raman_active": true, "kinetic_energy": "O 64%, N 33%", "motion": "bends C₃O₃N₃ groups"}, {"frequency_cm-1": 460, "symmetry": "Ag", "relative_intensity": null, "raman_active": true, "kinetic_energy": "O 84%", "motion": "bends C₃O₃N₃ groups"}, {"frequency_cm-1": 461, "symmetry": "Au", "relative_intensity": 0, "raman_active": false, "kinetic_energy": "O 85%", "motion": "bends C₃O₃N₃ groups"}, {"frequency_cm-1": 476, "symmetry": "Au", "relative_intensity": 2, "raman_active": false, "kinetic_energy": "O 84%", "motion": "bends C₃O₃N₃ groups"}, {"frequency_cm-1": 478, "symmetry": "Ag", "relative_intensity": null, "raman_active": true, "kinetic_energy": "O 85%", "motion": "bends C₃O₃N₃ groups"}, {"frequency_cm-1": 597, "symmetry": "Au", "relative_intensity": 0, "raman_active": false, "kinetic_energy": "N 46%, O 30%, C 23%", "motion": "bends C₃O₃N₃ groups"}, {"frequency_cm-1": 598, "symmetry": "Ag", "relative_intensity": null, "raman_active": true, "kinetic_energy": "N 46%, O 30%, C 24%", "motion": "bends C₃O₃N₃ groups"}, {"frequency_cm-1": 605, "symmetry": "Au", "relative_intensity": 0, "raman_active": false, "kinetic_energy": "N 44%, O 32%, C 24%", "motion": "bends C₃O₃N₃ groups"}, {"frequency_cm-1": 606, "symmetry": "Ag", "relative_intensity": null, "raman_active": true, "kinetic_energy": "N 43%, O 32%, C 25%", "motion": "bends C₃O₃N₃ groups"}, {"frequency_cm-1": 612, "symmetry": "Au", "relative_intensity": 2, "raman_active": false, "kinetic_energy": "C 70%, O 16%", "motion": "bends OCN groups"}, {"frequency_cm-1": 615, "symmetry": "Ag", "relative_intensity": null, "raman_active": true, "kinetic_energy": "C 69%, O 16%, N 16%", "motion": "bends OCN groups"}, {"frequency_cm-1": 627, "symmetry": "Au", "relative_intensity": 2, "raman_active": false, "kinetic_energy": "C 70%, N 16%", "motion": "bends OCN groups"}, {"frequency_cm-1": 635, "symmetry": "Ag", "relative_intensity": null, "raman_active": true, "kinetic_energy": "C 70%, N 16%", "motion": "bends OCN groups"}, {"frequency_cm-1": 715, "symmetry": "Au", "relative_intensity": 0, "raman_active": false, "kinetic_energy": "O 74%, C 23%", "motion": "bends C₃O₃N₃ groups"}, {"frequency_cm-1": 717, "symmetry": "Ag", "relative_intensity": null, "raman_active": true, "kinetic_energy": "O 74%, C 23%", "motion": "bends C₃O₃N₃ groups"}, {"frequency_cm-1": 745, "symmetry": "Ag", "relative_intensity": null, "raman_active": true, "kinetic_energy": "C 38%, O 34%, N 28%", "motion": "bends C₃O₃N₃ groups"}, {"frequency_cm-1": 748, "symmetry": "Au", "relative_intensity": 0, "raman_active": false, "kinetic_energy": "C 38%, O 35%, N 28%", "motion": "bends C₃O₃N₃ groups"}, {"frequency_cm-1": 800, "symmetry": "Ag", "relative_intensity": null, "raman_active": true, "kinetic_energy": "C 84%", "motion": "bends C₃O₃N₃ groups"}, {"frequency_cm-1": 805, "symmetry": "Ag", "relative_intensity": null, "raman_active": true, "kinetic_energy": "C 85%", "motion": "bends C₃O₃N₃ groups"}, {"frequency_cm-1": 807, "symmetry": "Au", "relative_intensity": 0, "raman_active": false, "kinetic_energy": "C 84%", "motion": "bends C₃O₃N₃ groups"}, {"frequency_cm-1": 811, "symmetry": "Au", "relative_intensity": 0, "raman_active": false, "kinetic_energy": "C 84%", "motion": "bends C₃O₃N₃ groups"}, {"frequency_cm-1": 839, "symmetry": "Au", "relative_intensity": 5, "raman_active": false, "kinetic_energy": "C 65%, N 32%", "motion": "bends C₃O₃N₃ groups"}, {"frequency_cm-1": 850, "symmetry": "Ag", "relative_intensity": null, "raman_active": true, "kinetic_energy": "C 65%, N 31%", "motion": "bends C₃O₃N₃ groups"}, {"frequency_cm-1": 978, "symmetry": "Au", "relative_intensity": 0, "raman_active": false, "kinetic_energy": "N 97%"}, {"frequency_cm-1": 978, "symmetry": "Ag", "relative_intensity": null, "raman_active": true, "kinetic_energy": "N 97%"}, {"frequency_cm-1": 1135, "symmetry": "Au", "relative_intensity": 9, "raman_active": false, "kinetic_energy": "N 64%, O 26%"}, {"frequency_cm-1": 1135, "symmetry": "Ag", "relative_intensity": null, "raman_active": true, "kinetic_energy": "N 63%, O 26%"}, {"frequency_cm-1": 1140, "symmetry": "Ag", "relative_intensity": null, "raman_active": true, "kinetic_energy": "N 66%, O 25%"}, {"frequency_cm-1": 1141, "symmetry": "Au", "relative_intensity": 5, "raman_active": false, "kinetic_energy": "N 66%, O 25%"}, {"frequency_cm-1": 1243, "symmetry": "Au", "relative_intensity": 0, "raman_active": false, "kinetic_energy": "N 53%, C 47%", "motion": "stretches C–N antisymmetrically"}, {"frequency_cm-1": 1244, "symmetry": "Ag", "relative_intensity": null, "raman_active": true, "kinetic_energy": "N 53%, C 47%", "motion": "stretches C–N antisymmetrically"}, {"frequency_cm-1": 1275, "symmetry": "Au", "relative_intensity": 3, "raman_active": false, "kinetic_energy": "O 55%, N 42%", "motion": "stretches C–O"}, {"frequency_cm-1": 1275, "symmetry": "Ag", "relative_intensity": null, "raman_active": true, "kinetic_energy": "O 55%, N 42%", "motion": "stretches C–O"}, {"frequency_cm-1": 1404, "symmetry": "Au", "relative_intensity": 61, "raman_active": false, "kinetic_energy": "C 73%, O 20%"}, {"frequency_cm-1": 1420, "symmetry": "Ag", "relative_intensity": null, "raman_active": true, "kinetic_energy": "C 73%, O 20%"}, {"frequency_cm-1": 1429, "symmetry": "Au", "relative_intensity": 100, "raman_active": false, "kinetic_energy": "C 70%, O 18%"}, {"frequency_cm-1": 1437, "symmetry": "Ag", "relative_intensity": null, "raman_active": true, "kinetic_energy": "C 67%, N 18%", "motion": "stretches C–N"}, {"frequency_cm-1": 1463, "symmetry": "Ag", "relative_intensity": null, "raman_active": true, "kinetic_energy": "C 64%, N 31%", "motion": "stretches C–N"}, {"frequency_cm-1": 1470, "symmetry": "Au", "relative_intensity": 83, "raman_active": false, "kinetic_energy": "C 62%, N 36%", "motion": "stretches C–N"}, {"frequency_cm-1": 1476, "symmetry": "Ag", "relative_intensity": null, "raman_active": true, "kinetic_energy": "C 65%, N 31%", "motion": "stretches C–N"}, {"frequency_cm-1": 1488, "symmetry": "Au", "relative_intensity": 42, "raman_active": false, "kinetic_energy": "C 65%, N 32%", "motion": "stretches C–N"}, {"frequency_cm-1": 1549, "symmetry": "Au", "relative_intensity": 2, "raman_active": false, "kinetic_energy": "C 78%, O 21%", "motion": "stretches C–O"}, {"frequency_cm-1": 1561, "symmetry": "Ag", "relative_intensity": null, "raman_active": true, "kinetic_energy": "C 77%, O 21%", "motion": "stretches C–O"}, {"frequency_cm-1": 2227, "symmetry": "Ag", "relative_intensity": null, "raman_active": true, "kinetic_energy": "C 69%, N 25%", "motion": "stretches C–N"}, {"frequency_cm-1": 2242, "symmetry": "Au", "relative_intensity": 58, "raman_active": false, "kinetic_energy": "C 69%, N 25%", "motion": "stretches C–N"}]}, "structure": {"cell": {"a": 6.937, "b": 7.123, "c": 9.141, "alpha": 83.25, "beta": 76.47, "gamma": 61.22}, "sites": [["Ba", "2i", 0.1203, 0.1906, 0.1268], ["Ba", "2i", 0.2399, 0.2156, 0.6227], ["C", "2i", 0.2063, 0.756, 0.5086], ["C", "2i", 0.2271, 0.6935, 0.1537], ["C", "2i", 0.4019, 0.4278, 0.8505], ["C", "2i", 0.4416, 0.3498, 0.2349], ["O", "2i", 0.0345, 0.8471, 0.1361], ["O", "2i", 0.1012, 0.6571, 0.5556], ["O", "2i", 0.2299, 0.3941, 0.8734], ["O", "2i", 0.4526, 0.17, 0.285], ["N", "2i", 0.2366, 0.5074, 0.2138], ["N", "2i", 0.3023, 0.8568, 0.4616], ["N", "2i", 0.3743, 0.6213, 0.7944], ["N", "2i", 0.4055, 0.7314, 0.1167]], "relaxed_in": "r²SCAN", "starting_structure": "a measured one from the Crystallography Open Database"}, "ground_state": {"method": "r²SCAN", "program": "dft", "energy_above_hull_meV_per_atom": 28, "magnetic_order": "none"}, "notes_on_the_results": {"notes": ["The second strongest line, at 1470 cm⁻¹, is 83% as strong as the strongest, so a small error could make them change places.", "The Born charges, as means over directions and each element's atoms, are 2.84 for Ba, 1.71 for C, −1.68 for O and −1.46 for N. A line's dipole needn't follow from the mean Born charges, since their principal values run from 0.16 to 3.46 for C, from −3.18 to −0.59 for O and from −2.66 to −0.51 for N.", "The remaining notes are on the crystal's structure and ground state.", "The crystal lies 28 meV per atom above another structure of this formula, one from the Materials Project in space group R-3c."]}, "run_times": {"this_property": ["r²SCAN DFPT Γ-point phonons, permittivity and Born charges with their ground state (28 atoms, 40 k-points, further k-points of its own for the field's response): 80 s on 16 vCPUs (AMD EPYC)."]}}